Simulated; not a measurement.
{"formula": "AgMg2GaS4", "space_group": "I-42m", "property": "elastic stiffness", "method": {"name": "r²SCAN, from the stresses under strains of about 1% with the atoms relaxed, at 0 K", "program": "dft", "known_error": "In our tests of r²SCAN on semiconductors and insulators without moments, the bulk modulus was typically 6% from the measured one (167 crystals), and the shear modulus 4%, mostly too high (57)."}, "notes": ["The constants are the independent ones, in Voigt's notation, with x along a and y in the plane of a and b.", "The first three moduli are a polycrystal's, as Hill's means of Reuss's and Voigt's bounds, and they give the sound speeds and the Debye temperature. The hydrostatic bulk modulus is a single crystal's, in the limit of zero pressure. The minimum conductivity is Cahill's estimate of what vibrations alone would carry in the same solid fully disordered, at high temperature, and isn't the crystal's.", "An elastically stable crystal can still have unstable vibrations.", "The remaining notes are on the crystal's structure and ground state.", "r²SCAN puts Cu's and Ag's filled d levels too high, so such a compound's gap is typically 0.6 to 1.1 eV too narrow, and can close."], "values": {"bulk_modulus_GPa": 63.3, "shear_modulus_GPa": 21.1, "young_modulus_GPa": 56.9, "poisson_ratio": 0.35, "elastically_stable": true, "elastic_constants_GPa": {"C11": 82.6, "C12": 55.7, "C13": 55.0, "C33": 74.3, "C44": 29.6, "C66": 31.8}, "density_g_per_cm3": 3.33, "hydrostatic_bulk_modulus_GPa": 63.2, "bulk_modulus_bounds_GPa": [63.2, 63.4], "shear_modulus_bounds_GPa": [19.0, 23.1], "universal_anisotropy_index": 1.1, "bulk_over_shear_modulus": 3.01, "young_moduli_along_x_y_z_GPa": [36.5, 36.5, 30.6], "linear_compressibilities_along_x_y_z_per_TPa": [4.57, 4.57, 6.7], "longitudinal_sound_speed_km_per_s": 5.24, "transverse_sound_speed_km_per_s": 2.52, "mean_sound_speed_km_per_s": 2.83, "debye_temperature_K": 300, "minimum_lattice_thermal_conductivity_W_per_m_K": 0.73}, "structure": {"cell": {"a": 5.737, "c": 10.746}, "sites": [["Ag", "2a", 0, 0, 0], ["Mg", "4d", 0, 0.5, 0.25], ["Ga", "2b", 0, 0, 0.5], ["S", "8i", 0.2286, 0.2286, 0.3763]], "relaxed_in": "r²SCAN", "starting_structure": "a calculated one from the Alexandria database"}, "ground_state": {"method": "r²SCAN", "program": "dft", "energy_above_hull_meV_per_atom": 12, "magnetic_order": "none"}, "run_times": {"this_property": ["r²SCAN relaxation in a fixed cell for the elastic constants, 2 runs (8 atoms, 5×5×5 k-mesh): 33 s (5 steps) and 34 s (6 steps) on 16 vCPUs.", "r²SCAN relaxation in a fixed cell for the elastic constants, 3 runs (8 atoms, 5×5×5 k-mesh): from 7 s (1 step) to 20 s (4 steps) on 4 vCPUs (AMD EPYC), summing to 47 s.", "Together these used 21 vCPU-minutes."]}}